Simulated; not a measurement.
{"material": "Na(110) on TiSi(001) (FeB structure)", "family": "metal films on silicides and a germanide", "design": {"metal": "Na(110)", "substrate": "TiSi(001)"}, "interface": "Na(110) on TiSi(001) (FeB structure)", "metal_structure": "bcc", "model": "A clean film on a clean face, at 0 K. It is strained to a common cell with at least six of its atoms to a layer, and never to a smaller one or a multiple of that, even where the two lattices match, so it usually meets the face at many different sites. The work of adhesion is the work to part them, or twice the metal's surface energy if that is less. The contact angle follows from it by the Young–Dupré equation.", "method": "r²SCAN+rVV10 with PAW at 450 eV, in the DFT code. The learned potential PET-MAD searched for the face's reconstruction and the film's placing, and DFT relaxed the lowest that it found, with the ceramic's lower half held and the film's outer layers rigid. There is no dipole correction. Each material's crystal and surface energy, and an insulator's band edges, were calculated once beforehand, and aren't among this design's timed runs.", "check_against_measurements": {"summary": "No measurement of wetting was found for these crystals, so the values are unchecked. On insulating oxides and halides, the same method's changes were 0.73 J/m² off, against 0.84 for predicting none.", "properties": {}}, "caution": "Some of these results are doubtful; see the notes after them.", "work_of_adhesion_J_per_m2": 0.53, "work_to_part_J_per_m2": 1.06, "work_to_part_before_sides_relax_J_per_m2": 1.18, "work_to_part_by_PET_MAD_J_per_m2": 0.89, "given_back_as_sides_relax_J_per_m2": {"film": 0.11, "ceramic": 0.01}, "contact_angle_degrees": 0, "metal_surface_energy_J_per_m2": 0.26, "ceramic_surface_energy_mean_of_both_faces_J_per_m2": 2.23, "first_layer_above_highest_ceramic_atom_angstrom": 2.27, "first_layer_to_nearest_ceramic_atom": {"Na–Ti": {"least_angstrom": 3.13, "mean_angstrom": 3.32, "film_atoms": 11, "film_atoms_near_the_least": 10, "near_means_within_angstrom": 0.35}, "Na–Si": {"least_angstrom": 2.91, "mean_angstrom": 3.08, "film_atoms": 11, "film_atoms_near_the_least": 11, "near_means_within_angstrom": 0.35}}, "in_the_top_angstrom_of_a_cell_of_the_bare_face": "2 Si and 1 Ti", "area_angstrom2": 141.3, "film_principal_strains": [0.0393, -0.0138], "angle_as_laid_between_film_shortest_in_plane_bond_and_face_shortest_repeat_degrees": 28.2, "k_mesh": [4, 2, 1], "crystals": ["TiSi is indexed in Pnma, with a = 6.490 Å, b = 3.627 Å, c = 4.982 Å, as DFT relaxed it. It started from the Materials Project's entry mp-7092, which PET-MAD relaxed first."], "structure_relaxed_by_PET_MAD": {"cell_angstrom": [[0.0, 7.255, 0.0], [-19.471, 0.0, 0.0], [0.0, 0.0, 31.067]], "elements": ["Ti", "Ti", "Ti", "Ti", "Ti", "Ti", "Si", "Si", "Si", "Si", "Si", "Si", "Si", "Si", "Si", "Si", "Si", "Si", "Ti", "Ti", "Ti", "Ti", "Ti", "Ti", "Ti", "Ti", "Ti", "Ti", "Ti", "Ti", "Si", "Si", "Si", "Si", "Si", "Si", "Si", "Si", "Si", "Si", "Si", "Si", "Ti", "Ti", "Ti", "Ti", "Ti", "Ti", "Ti", "Ti", "Ti", "Ti", "Ti", "Ti", "Si", "Si", "Si", "Si", "Si", "Si", "Si", "Si", "Si", "Si", "Si", "Si", "Ti", "Ti", "Ti", "Ti", "Ti", "Ti", "Ti", "Ti", "Ti", "Ti", "Ti", "Ti", "Si", "Si", "Si", "Si", "Si", "Si", "Si", "Si", "Si", "Si", "Si", "Si", "Ti", "Ti", "Ti", "Ti", "Ti", "Ti", "Na", "Na", "Na", "Na", "Na", "Na", "Na", "Na", "Na", "Na", "Na", "Na", "Na", "Na", "Na", "Na", "Na", "Na", "Na", "Na", "Na", "Na", "Na", "Na", "Na", "Na", "Na", "Na", "Na", "Na", "Na", "Na", "Na", "Na", "Na", "Na", "Na", "Na", "Na", "Na", "Na", "Na", "Na", "Na"], "positions_angstrom": [[-5.133, 0.908, 5.613], [-11.623, 0.908, 5.613], [-18.114, 0.908, 5.613], [-5.133, 4.536, 5.613], [-11.623, 4.536, 5.613], [-18.114, 4.536, 5.613], [-3.449, 2.722, 5.5], [-9.939, 2.722, 5.5], [-16.43, 2.722, 5.5], [-3.449, 6.349, 5.5], [-9.939, 6.349, 5.5], [-16.43, 6.349, 5.5], [-0.272, 2.721, 6.439], [-6.763, 2.721, 6.439], [-13.253, 2.721, 6.439], [-0.272, 6.349, 6.439], [-6.763, 6.349, 6.439], [-13.253, 6.349, 6.439], [-2.139, 0.908, 6.701], [-8.629, 0.908, 6.701], [-15.12, 0.908, 6.701], [-2.139, 4.535, 6.701], [-8.629, 4.535, 6.701], [-15.12, 4.535, 6.701], [-4.405, 2.721, 7.97], [-10.895, 2.721, 7.97], [-17.386, 2.721, 7.97], [-4.405, 6.348, 7.97], [-10.895, 6.348, 7.97], [-17.386, 6.348, 7.97], [-6.224, 0.907, 8.013], [-12.715, 0.907, 8.013], [-19.205, 0.907, 8.013], [-6.224, 4.534, 8.013], [-12.715, 4.534, 8.013], [-19.205, 4.534, 8.013], [-2.959, 0.907, 9.078], [-9.45, 0.907, 9.078], [-15.94, 0.907, 9.078], [-2.959, 4.534, 9.078], [-9.45, 4.534, 9.078], [-15.94, 4.534, 9.078], [-1.141, 2.721, 9.159], [-7.632, 2.721, 9.159], [-14.122, 2.721, 9.159], [-1.141, 6.348, 9.159], [-7.632, 6.348, 9.159], [-14.122, 6.348, 9.159], [-5.34, 0.909, 10.461], [-11.838, 0.906, 10.466], [-18.326, 0.908, 10.465], [-5.342, 4.536, 10.464], [-11.832, 4.535, 10.464], [-18.325, 4.536, 10.464], [-3.52, 2.723, 10.507], [-10.018, 2.72, 10.526], [-16.509, 2.721, 10.507], [-3.521, 6.349, 10.508], [-10.018, 6.351, 10.528], [-16.509, 6.349, 10.507], [-0.274, 2.727, 11.607], [-6.76, 2.724, 11.603], [-13.264, 2.727, 11.597], [-0.273, 6.349, 11.61], [-6.761, 6.354, 11.605], [-13.266, 6.343, 11.599], [-2.092, 0.909, 11.666], [-8.582, 0.909, 11.678], [-15.086, 0.907, 11.668], [-2.094, 4.536, 11.673], [-8.573, 4.536, 11.649], [-15.088, 4.534, 11.67], [-4.363, 2.736, 12.88], [-10.867, 2.73, 12.934], [-17.346, 2.706, 12.886], [-4.364, 6.344, 12.884], [-10.868, 6.342, 12.941], [-17.342, 6.366, 12.889], [-6.144, 0.913, 13.198], [-12.701, 0.905, 13.117], [-19.157, 0.914, 13.206], [-6.174, 4.54, 13.212], [-12.693, 4.534, 13.156], [-19.137, 4.54, 13.216], [-3.067, 0.914, 14.131], [-9.565, 0.916, 14.159], [-16.024, 0.913, 14.168], [-3.065, 4.543, 14.146], [-9.488, 4.544, 14.108], [-16.068, 4.527, 14.136], [-1.323, 2.733, 14.002], [-7.796, 2.695, 14.003], [-14.306, 2.716, 14.007], [-1.318, 6.356, 14.01], [-7.792, 6.387, 14.009], [-14.324, 6.329, 14.008], [-14.847, 11.554, 16.906], [-12.198, 7.918, 16.1], [-11.634, 11.445, 16.041], [-17.937, 9.984, 15.992], [-17.826, 6.445, 16.013], [-21.096, 8.36, 16.84], [-21.013, 4.73, 16.829], [-24.399, 9.938, 15.954], [-24.384, 13.632, 16.009], [-27.818, 8.265, 16.887], [-27.455, 11.872, 16.839], [-13.785, 12.897, 19.764], [-12.113, 9.6, 19.488], [-10.353, 6.232, 19.489], [-17.455, 11.988, 19.573], [-15.599, 8.705, 19.319], [-20.937, 11.179, 19.938], [-19.081, 7.991, 19.608], [-24.495, 10.753, 19.503], [-22.748, 7.317, 19.713], [-28.082, 10.151, 19.879], [-26.222, 6.798, 19.664], [-14.872, 10.797, 22.591], [-13.102, 7.499, 22.591], [-11.332, 11.456, 22.591], [-18.412, 10.138, 22.591], [-16.642, 6.84, 22.591], [-21.952, 9.478, 22.591], [-20.182, 6.18, 22.591], [-25.492, 8.818, 22.591], [-23.722, 12.776, 22.591], [-29.033, 8.159, 22.591], [-27.263, 12.116, 22.591], [-13.987, 12.776, 25.567], [-12.217, 9.478, 25.567], [-10.446, 6.18, 25.567], [-17.527, 12.116, 25.567], [-15.757, 8.818, 25.567], [-21.067, 11.456, 25.567], [-19.297, 8.159, 25.567], [-24.608, 10.797, 25.567], [-22.837, 7.499, 25.567], [-28.148, 10.138, 25.567], [-26.378, 6.84, 25.567]]}, "structure_relaxed_by_DFT": {"cell_angstrom": [[0.0, 7.255, 0.0], [-19.471, 0.0, 0.0], [0.0, 0.0, 31.067]], "elements": ["Ti", "Ti", "Ti", "Ti", "Ti", "Ti", "Si", "Si", "Si", "Si", "Si", "Si", "Si", "Si", "Si", "Si", "Si", "Si", "Ti", "Ti", "Ti", "Ti", "Ti", "Ti", "Ti", "Ti", "Ti", "Ti", "Ti", "Ti", "Si", "Si", "Si", "Si", "Si", "Si", "Si", "Si", "Si", "Si", "Si", "Si", "Ti", "Ti", "Ti", "Ti", "Ti", "Ti", "Ti", "Ti", "Ti", "Ti", "Ti", "Ti", "Si", "Si", "Si", "Si", "Si", "Si", "Si", "Si", "Si", "Si", "Si", "Si", "Ti", "Ti", "Ti", "Ti", "Ti", "Ti", "Ti", "Ti", "Ti", "Ti", "Ti", "Ti", "Si", "Si", "Si", "Si", "Si", "Si", "Si", "Si", "Si", "Si", "Si", "Si", "Ti", "Ti", "Ti", "Ti", "Ti", "Ti", "Na", "Na", "Na", "Na", "Na", "Na", "Na", "Na", "Na", "Na", "Na", "Na", "Na", "Na", "Na", "Na", "Na", "Na", "Na", "Na", "Na", "Na", "Na", "Na", "Na", "Na", "Na", "Na", "Na", "Na", "Na", "Na", "Na", "Na", "Na", "Na", "Na", "Na", "Na", "Na", "Na", "Na", "Na", "Na"], "positions_angstrom": [[-5.133, 0.908, 5.613], [-11.623, 0.908, 5.613], [-18.114, 0.908, 5.613], [-5.133, 4.536, 5.613], [-11.623, 4.536, 5.613], [-18.114, 4.536, 5.613], [-3.449, 2.722, 5.5], [-9.939, 2.722, 5.5], [-16.43, 2.722, 5.5], [-3.449, 6.349, 5.5], [-9.939, 6.349, 5.5], [-16.43, 6.349, 5.5], [-0.272, 2.721, 6.439], [-6.763, 2.721, 6.439], [-13.253, 2.721, 6.439], [-0.272, 6.349, 6.439], [-6.763, 6.349, 6.439], [-13.253, 6.349, 6.439], [-2.139, 0.908, 6.701], [-8.629, 0.908, 6.701], [-15.12, 0.908, 6.701], [-2.139, 4.535, 6.701], [-8.629, 4.535, 6.701], [-15.12, 4.535, 6.701], [-4.405, 2.721, 7.97], [-10.895, 2.721, 7.97], [-17.386, 2.721, 7.97], [-4.405, 6.348, 7.97], [-10.895, 6.348, 7.97], [-17.386, 6.348, 7.97], [-6.224, 0.907, 8.013], [-12.715, 0.907, 8.013], [-19.205, 0.907, 8.013], [-6.224, 4.534, 8.013], [-12.715, 4.534, 8.013], [-19.205, 4.534, 8.013], [-2.959, 0.907, 9.078], [-9.45, 0.907, 9.078], [-15.94, 0.907, 9.078], [-2.959, 4.534, 9.078], [-9.45, 4.534, 9.078], [-15.94, 4.534, 9.078], [-1.141, 2.721, 9.159], [-7.632, 2.721, 9.159], [-14.122, 2.721, 9.159], [-1.141, 6.348, 9.159], [-7.632, 6.348, 9.159], [-14.122, 6.348, 9.159], [-5.346, 0.91, 10.482], [-11.845, 0.907, 10.485], [-18.333, 0.909, 10.484], [-5.346, 4.537, 10.482], [-11.845, 4.535, 10.485], [-18.332, 4.536, 10.486], [-3.518, 2.723, 10.5], [-10.02, 2.721, 10.524], [-16.505, 2.722, 10.503], [-3.519, 6.35, 10.502], [-10.02, 6.349, 10.525], [-16.506, 6.348, 10.504], [-0.283, 2.725, 11.604], [-6.766, 2.725, 11.599], [-13.273, 2.723, 11.601], [-0.282, 6.35, 11.606], [-6.766, 6.352, 11.601], [-13.274, 6.347, 11.601], [-2.097, 0.91, 11.65], [-8.583, 0.909, 11.651], [-15.091, 0.907, 11.654], [-2.097, 4.538, 11.652], [-8.575, 4.537, 11.644], [-15.092, 4.535, 11.663], [-4.363, 2.728, 12.843], [-10.87, 2.728, 12.906], [-17.353, 2.715, 12.852], [-4.366, 6.356, 12.849], [-10.871, 6.346, 12.906], [-17.351, 6.357, 12.856], [-6.191, 0.916, 13.228], [-12.74, 0.905, 13.169], [-19.191, 0.914, 13.226], [-6.189, 4.541, 13.23], [-12.734, 4.535, 13.185], [-19.185, 4.541, 13.242], [-3.1, 0.915, 14.105], [-9.566, 0.911, 14.111], [-16.076, 0.91, 14.125], [-3.101, 4.545, 14.111], [-9.531, 4.546, 14.088], [-16.101, 4.529, 14.122], [-1.381, 2.732, 13.996], [-7.841, 2.725, 13.997], [-14.366, 2.719, 14.018], [-1.376, 6.362, 14.001], [-7.833, 6.363, 14.003], [-14.378, 6.339, 14.017], [-14.919, 11.603, 16.918], [-12.068, 7.918, 16.032], [-11.674, 11.53, 16.033], [-17.98, 9.972, 15.967], [-17.879, 6.431, 15.988], [-21.193, 8.341, 16.857], [-21.112, 4.705, 16.837], [-24.459, 9.93, 15.915], [-24.407, 13.601, 15.993], [-27.913, 8.245, 16.886], [-27.57, 11.864, 16.88], [-13.806, 12.873, 19.798], [-12.114, 9.589, 19.447], [-10.35, 6.219, 19.518], [-17.476, 11.957, 19.533], [-15.637, 8.683, 19.202], [-20.933, 11.186, 19.938], [-19.084, 7.987, 19.587], [-24.477, 10.707, 19.438], [-22.735, 7.286, 19.717], [-28.09, 10.12, 19.882], [-26.198, 6.784, 19.621], [-14.865, 10.789, 22.596], [-13.095, 7.492, 22.596], [-11.325, 11.449, 22.596], [-18.405, 10.13, 22.596], [-16.635, 6.832, 22.596], [-21.946, 9.47, 22.596], [-20.176, 6.172, 22.596], [-25.486, 8.811, 22.596], [-23.716, 12.768, 22.596], [-29.026, 8.151, 22.596], [-27.256, 12.108, 22.596], [-13.98, 12.768, 25.572], [-12.21, 9.47, 25.572], [-10.44, 6.172, 25.572], [-17.52, 12.108, 25.572], [-15.75, 8.811, 25.572], [-21.061, 11.449, 25.572], [-19.29, 8.151, 25.572], [-24.601, 10.789, 25.572], [-22.831, 7.492, 25.572], [-28.141, 10.13, 25.572], [-26.371, 6.832, 25.572]]}, "work_of_adhesion_is_capped": "The calculated work to part is larger than the metal's own work of cohesion, so the work of adhesion is the latter. The work to part is the interface's, and a margin of under about 0.1 J/m² doesn't settle which would break first.", "notes_on_the_results": {"warnings": ["The first layer's atoms have moved sideways against one another by 1.1 Å in rms, so that layer has turned or rearranged under the rest of the film, and the results are for that structure. In PET-MAD this placing takes 0.89 J/m² to part, against a median of 0.88 for all 16."]}, "run_times": ["search of a film's placings with PET-MAD (140 atoms): 77 s on 16 vCPUs (AMD EPYC).", "r²SCAN+rVV10 relaxation of a slab, 5 runs (44 to 140 atoms): 36 to 276 s each on 16 vCPUs (AMD EPYC, Intel Xeon)."]}